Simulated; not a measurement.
{"material": "PdAl2", "space_group": "Fm-3m (225)", "method": "Plane-wave PAW DFT in our DFT code, on a perfect, fully ordered crystal, which may really be disordered, or stable only at another pressure or temperature. The main method, r²SCAN, relaxed it at 0 K within its space group, and searched its primitive cell for a lower electronic or magnetic state. Its Fermi surface is in r²SCAN, PBEsol, LAK (the meta-GGA of Lebeda, Aschebrock and Kümmel), HSE06 and r²SCAN with spin–orbit coupling, all from that structure and any moments, with no further search. Spin–orbit coupling is left out unless it's named. The interpolated bands were cut into sheets at a row of energies, for a thermal mean at 295 K, and Chambers's formula was summed over the electrons' semiclassical orbits on them, without magnetic breakdown. Except in any section on phonons, the scattering isn't calculated. Every state is assumed to have either the same mean free path λ or the same relaxation time, whose size then cancels from the weak-field Hall coefficient.", "definitions": "The Hall tensor R is that of E = (R B) × J, and is negative for electrons. Its mean is a third of its trace. The Hall density is 1/|eR|, from that mean, and counts the carriers only for a single round pocket. ρλ is the resistivity times an equal path, and its mean is that of the mean conductivity. The Hall mobility is the size of the mean R over the mean resistivity, so in an anisotropic metal it mixes directions. It's left out where the anisotropy is extreme, or puts it above the mobility for every choice of axes. The ballistic conductance is per area of the named plane. x lies along a, y in the plane of a and b, and z at right angles to both.", "tests": "Our tests, as shares of a Hall tensor's largest component (or of 0.5e-10 m³/C, if that is more), for assumed scattering: in the main method, finer meshes and sheets moved about 4,000 metals' tensors at 0 K by a median 0.3%, about one in 100 by over 10%, and the worst by 56%. Our own sum over the triangles stands in for the orbits where the usual sheets failed, where ρλ differs over tenfold between directions, or where the tensors at 0 and 295 K lie very far apart. In PBEsol, VASP with BoltzTraP2 repeated 131 cells of up to 8 atoms within a median 2.5% for equal paths and 5% for equal times, though a tenth were over about 20% off, and the worst 73%. The finer settings moved the mean transverse magnetoresistance at 100 T nm by a median 0.3% of itself and up to 20%, where it's over 0.001%. HSE06's k-mesh is twice as coarse as the others', and neither it nor the phonons' meshes were tested.", "lab_check": "Our Hall coefficients missed their lab check, which was fixed beforehand for equal paths. In 15 nonmagnetic compounds at room temperature, two of them silicides and none an aluminide, the main method's differed from the measured ones by a median 59%, with one sign wrong, and 5 of 14 elements' signs were wrong too. For equal times the compounds' differed by 57%, with no sign wrong. With the phonons' own scattering they differed by 39%, with no sign wrong, in the 14 that gave a value. Most of the measurements are of films or were read off figures, and three doubtful ones were left out. Other studies of three of our worst misses, which we looked for only afterwards, differ from those used by up to tenfold and lie nearer to ours, so these figures may overstate our errors up to twofold.", "series": ["The Al–Pd system: Hall coefficients", "Crystals in Fm-3m with 2 Al and 1 X in the primitive cell: Hall coefficients"], "doubts": ["Some of these results are doubtful; see the notes after them."], "with_the_phonons'_scattering": {"method": "The linearised Boltzmann equation was solved at 295 K, at each functional's own 0 K lattice and without spin–orbit coupling, with harmonic phonons and their couplings from density-functional perturbation theory. It leaves out thermal expansion, anharmonicity, defects and all other scattering. The mean free path is ρλ over the resistivity, averaged over three axes.", "by_method": {"r²SCAN": {"Hall_coefficient_1e-10_m3_C": 0.747, "resistivity_uohm_cm": 6.28, "mean_free_path_nm": 12.5, "Hall_mobility_cm2_V_s": 12.0, "cell_lengths_A": [5.903, 5.903, 5.903]}, "PBEsol": {"Hall_coefficient_1e-10_m3_C": 0.77, "resistivity_uohm_cm": 6.0, "mean_free_path_nm": 13.0, "Hall_mobility_cm2_V_s": 13.0, "cell_lengths_A": [5.887, 5.887, 5.887]}, "RPBE": {"Hall_coefficient_1e-10_m3_C": 0.795, "resistivity_uohm_cm": 6.76, "mean_free_path_nm": 11.9, "Hall_mobility_cm2_V_s": 12.0, "cell_lengths_A": [5.984, 5.984, 5.984]}}, "the_resistivity's_lab_check": "This method missed its lab check. At room temperature the main method differed from the measured phonon-limited resistivities of 10 compounds by a factor of 1.6 on average (7 too low). Studies of one compound can differ by 70%. It differed from 16 less certain values, most of which include defects' resistance, by a factor of 1.9 on average (15 too low)."}, "Hall_coefficient_at_295_K_for_assumed_scattering_1e-10_m3_C": {"r²SCAN": {"equal_mean_free_paths": 0.535, "equal_relaxation_times": 0.741}, "PBEsol": {"equal_mean_free_paths": 0.523, "equal_relaxation_times": 0.754}, "LAK": {"equal_mean_free_paths": 0.542, "equal_relaxation_times": 0.707}, "HSE06": {"equal_mean_free_paths": 0.528, "equal_relaxation_times": 0.67}, "r²SCAN with spin–orbit coupling": {"equal_mean_free_paths": 0.539, "equal_relaxation_times": 0.727}}, "its_mean_for_equal_paths": {"sign": "All 5 methods with a value have it positive, though they share that assumption.", "range_across_methods_1e-10_m3_C": 0.019, "as_percent_of_their_mean_size": 3.6}, "from_that_mean": {"r²SCAN": {"sign": "as of holes", "Hall_density_1e22_per_cm3": 11.7, "Hall_density_per_atom": 2.0, "Hall_mobility_for_each_nm_of_path_cm2_V_s": 0.68}, "PBEsol": {"sign": "as of holes", "Hall_density_1e22_per_cm3": 11.9, "Hall_density_per_atom": 2.05, "Hall_mobility_for_each_nm_of_path_cm2_V_s": 0.667}, "LAK": {"sign": "as of holes", "Hall_density_1e22_per_cm3": 11.5, "Hall_density_per_atom": 1.98, "Hall_mobility_for_each_nm_of_path_cm2_V_s": 0.69}, "HSE06": {"sign": "as of holes", "Hall_density_1e22_per_cm3": 11.8, "Hall_density_per_atom": 2.03, "Hall_mobility_for_each_nm_of_path_cm2_V_s": 0.676}, "r²SCAN with spin–orbit coupling": {"sign": "as of holes", "Hall_density_1e22_per_cm3": 11.6, "Hall_density_per_atom": 1.99, "Hall_mobility_for_each_nm_of_path_cm2_V_s": 0.68}}, "by_band_in_r²SCAN_for_equal_paths": {"about": "The bands near the Fermi level, upwards in energy, but for those with next to no part. Two that a screw axis sticks together on a face of the zone count as one.", "bands": [{"percent_of_the_conductivity": 15.0, "part_of_the_mean_Hall_coefficient_1e-10_m3_C": 0.393}, {"percent_of_the_conductivity": 42.5, "part_of_the_mean_Hall_coefficient_1e-10_m3_C": 0.341}, {"percent_of_the_conductivity": 42.5, "part_of_the_mean_Hall_coefficient_1e-10_m3_C": -0.199}]}, "magnetoresistance": {"about": "The rise of the resistivity in a field, in % and to no finer than 0.001, for equal paths. It depends only on the field times the path. A mean is over fields and currents along x, y and z. These values have no lab check.", "transverse_mean": {"r²SCAN": {"100 T nm": 0.43, "1000 T nm": 15.0}, "PBEsol": {"100 T nm": 0.46, "1000 T nm": 16.0}, "LAK": {"100 T nm": 0.44, "1000 T nm": 15.0}, "HSE06": {"100 T nm": 0.47, "1000 T nm": 16.0}, "r²SCAN with spin–orbit coupling": {"100 T nm": 0.36, "1000 T nm": 15.0}}, "longitudinal_mean": {"r²SCAN": {"100 T nm": 0.27, "1000 T nm": 8.8}, "PBEsol": {"100 T nm": 0.28, "1000 T nm": 8.9}, "LAK": {"100 T nm": 0.27, "1000 T nm": 8.7}, "HSE06": {"100 T nm": 0.26, "1000 T nm": 8.6}, "r²SCAN with spin–orbit coupling": {"100 T nm": 0.2, "1000 T nm": 8.5}}}, "Fermi_surface": {"r²SCAN": {"rho_lambda_1e-16_ohm_m2": 7.87, "mean_speed_1e5_m_s": 11.7, "ballistic_conductance_1e15_S_m2": {"(001)": 0.962, "(110)": 0.923, "(111)": 0.974}}, "PBEsol": {"rho_lambda_1e-16_ohm_m2": 7.85, "mean_speed_1e5_m_s": 11.2, "ballistic_conductance_1e15_S_m2": {"(001)": 0.965, "(110)": 0.925, "(111)": 0.977}}, "LAK": {"rho_lambda_1e-16_ohm_m2": 7.85, "mean_speed_1e5_m_s": 11.8, "ballistic_conductance_1e15_S_m2": {"(001)": 0.964, "(110)": 0.925, "(111)": 0.975}}, "HSE06": {"rho_lambda_1e-16_ohm_m2": 7.8, "mean_speed_1e5_m_s": 13.1, "ballistic_conductance_1e15_S_m2": {"(001)": 0.969, "(110)": 0.93, "(111)": 0.983}}, "r²SCAN with spin–orbit coupling": {"rho_lambda_1e-16_ohm_m2": 7.92, "mean_speed_1e5_m_s": 11.6, "ballistic_conductance_1e15_S_m2": {"(001)": 0.952, "(110)": 0.918, "(111)": 0.969}}}, "at_0_K": {"Hall_coefficient_1e-10_m3_C": {"r²SCAN": {"equal_mean_free_paths": 0.534, "equal_relaxation_times": 0.741}}, "largest_change_of_a_component_with_finer_meshes_and_sheets_in_r²SCAN": {"equal_mean_free_paths": {"1e-10_m3_C": 0.0, "percent_of_the_largest_component": 0.1}, "equal_relaxation_times": {"1e-10_m3_C": 0.001, "percent_of_the_largest_component": 0.1}}}, "copper_calculated_likewise": {"Hall_coefficient_at_295_K_1e-10_m3_C": {"with_the_phonons'_scattering": {"r²SCAN": -0.399, "PBEsol": -0.389, "RPBE": -0.477}, "equal_mean_free_paths": {"r²SCAN": -0.357, "PBEsol": -0.358, "LAK": -0.35, "HSE06": -0.375}, "equal_relaxation_times": {"r²SCAN": -0.452, "PBEsol": -0.453, "LAK": -0.444, "HSE06": -0.472}}, "transverse_magnetoresistance_at_100_T_nm_percent": {"r²SCAN": 0.027, "PBEsol": 0.027, "LAK": 0.027, "HSE06": 0.028}}, "structure_in_r²SCAN": {"conventional_cell": {"lengths_A": [5.9031, 5.9031, 5.9031], "angles_deg": [90.0, 90.0, 90.0]}, "primitive_vectors_A": [[0.0, 2.9515, 2.9515], [2.9515, 0.0, 2.9515], [2.9515, 2.9515, 0.0]], "fractional_sites": [["Pd", 0.0, 0.0, 0.0], ["Al", 0.25, 0.25, 0.25], ["Al", 0.75, 0.75, 0.75]]}, "notes_on_the_results": {"doubts": ["In HSE06 the program warned of a possible lower state, with a gap or unpaired spins, though true metals can get that warning too. None was searched for."]}, "run_times": ["r²SCAN relaxation of the crystal, with a search for lower electronic states, in our DFT code (3 atoms): 28 s on 32 vCPUs (AMD EPYC 9755).", "r²SCAN Fermi sheets at 295 K, with their orbits in a magnetic field, in our DFT code (3 atoms): 96 s on 16 vCPUs (AMD EPYC 9R45).", "r²SCAN Fermi sheets at 0 K, with their orbits in a magnetic field, in our DFT code, 2 runs (3 atoms): 11 to 22 s each on 16 vCPUs (AMD EPYC).", "PBEsol Fermi sheets at 295 K, with their orbits in a magnetic field, in our DFT code (3 atoms): 103 s on 16 vCPUs (Intel Xeon).", "LAK Fermi sheets at 295 K, with their orbits in a magnetic field, in our DFT code (3 atoms): 68 s on 16 vCPUs (Intel Xeon).", "HSE06 Fermi sheets at 295 K, with their orbits in a magnetic field, in our DFT code (3 atoms): 55 s on 16 vCPUs (AMD EPYC).", "r²SCAN with spin–orbit coupling Fermi sheets at 295 K, with their orbits in a magnetic field, in our DFT code (3 atoms): 117 s on 16 vCPUs (Intel Xeon).", "r²SCAN phonons and their Hall coefficient, in our DFT code (3 atoms): 329 s on 32 vCPUs (AMD EPYC).", "PBEsol relaxation of the crystal, with a search for lower electronic states, in our DFT code (3 atoms): 26 s on 32 vCPUs (Intel Xeon).", "PBEsol phonons and their Hall coefficient, in our DFT code (3 atoms): 488 s on 32 vCPUs (Intel Xeon).", "RPBE relaxation of the crystal, with a search for lower electronic states, in our DFT code (3 atoms): 14 s on 32 vCPUs (AMD EPYC).", "RPBE phonons and their Hall coefficient, in our DFT code (3 atoms): 247 s on 32 vCPUs (Intel Xeon)."]}